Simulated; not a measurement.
{"what": "Modifying a surface, as before an etch: OH replaced by Cl, on Si₀.₅Ge₀.₅(100), with OH on each dimer's Si and H on its Ge, on alternate sides of the row", "coverage": "2 exchanges in the cell, which is 1.6 per nm², or 1/4 for each (1×1) cell of the unreconstructed face", "series": "The coverage changes, through 1, 2, 3 and 4 in the cell.", "method": "Plane-wave PAW DFT in our DFT code, with a smooth cutoff centred on 570 eV, a Γ-centred 3×3 mesh, a dipole correction, and Gaussian smearing of 0.02 eV, extrapolated to zero. Slabs and gases were relaxed in r²SCAN+rVV10. RPBE, rev-vdW-DF2 and HSE06 are single points on the r²SCAN+rVV10 structures and lattice, and of those only rev-vdW-DF2 has dispersion. The cell keeps the untreated lattice, so a modified layer can be strained. Energies have no zero-point, thermal or spin–orbit terms, and none is a barrier. Each slab's energy had a search for lower electronic states, spin-polarised ones included (a lighter one in HSE06). Each gas is the lowest of a few shapes, in each functional's own lowest spin, which needn't be the measured ground state.", "starting_surface": "Ge₂₈H₂₄O₄Si₂₈, over 122.5 Å². The slab was cut from the bulk crystal, with 7 atomic layers and an H-capped back. The lowest 2 layers and their H are held. The best arrangements from annealing with the learned potential PET-MAD-S were at most 0.01 eV lower in DFT. The alloy is one random arrangement, with each layer half Ge and every dimer Si–Ge, whereas Ge gathers at a real face.", "search": "Basin hopping with short anneals, on the learned potentials PET-MAD-XS and PET-MAD-S (1.6), which have no spin, tried 4,395 structures, with the added atoms on the surface, in its bonds and beneath it. The lowest structures with other added elements were also tried here, first on a learned potential. The surface's own atoms could move, but none was added or lost beyond the exchange, which fixes only the net composition. A structure didn't count if a molecule had come off (but for a hydride that hydrogen bonds hold), if two like added atoms had bonded, if one lay among the held atoms, or if it stood over 6 Å above the starting top. Nor did a plain overlayer beneath which Si and Ge had changed places, though in r²SCAN+rVV10 two such exchanges together lowered the bare face's mean reaction energies with H, F, Cl and Br by 1 to 14% (0.06 to 0.77 eV a cell). Nor did one in which another OH had come apart, though that can be downhill by itself. DFT calculated 16 of them and relaxed 10, with PET-MAD-S choosing the optimiser's steps. The lowest in this cell needn't be the real surface's form, nor one that it can reach.", "known_errors": "This kind's check against measurements passed for structures, and missed for energies and levels. In r²SCAN+rVV10, 25 bond lengths of adatoms on metals, Si and Ge were off by a mean 1.3% (0.03 Å), and the commonest site was right in all 30 layers, though for I on Ni(100) the lowest structure was a rebuilt one, and not the measured overlayer. It overbound H, O, Cl and I on metals by a mean 12% of the bond to the free atom (0.41 eV in 14 cases, against a mark of 8%), and by 28% in the four with a halogen. On those 14, rev-vdW-DF2 erred by 12% and RPBE by 5%. They take the lowest calculated coverage, which can be below the measured one. In r²SCAN+rVV10, eight changes of a work function, ionisation energy or electron affinity were off by a mean 38% (0.51 eV, against a mark of 25%), and 11 of 12 measured signs were right. The largest error was 87% (2.6 eV), for O on diamond, where the search found a rebuilt layer that the real surface needn't have. No binding energy was checked on a semiconductor. Against nine measured enthalpies of reactions among main-group gases, the bare electronic energies were off by a mean 2% (0.16 eV) in r²SCAN+rVV10, 8% in RPBE, 5% in rev-vdW-DF2 and 2% in HSE06. Against four of tungsten's fluorides, which also lack spin–orbit coupling, r²SCAN+rVV10 overbound by a mean 7% (0.9 eV). Removal energies haven't been checked against measurements, and aren't etch rates. They can jump by several eV between coverages, with how well the hole heals. Of about 1,600 whose remaining atoms another calculation also reached, a fifth were over 10% lower with the rest in its lowest known form. RPBE's removal energies can be far below the others'. In one test each on Si, TiN and HfO₂, relaxing the slabs in RPBE at its own volume raised them by 1, 5 and 19% (up to 0.65 eV), which closed under a fifth of that difference. A second search, twice as hard and from another seed, ended over 0.05 eV a cell above or below the first in 3 of 78 plain overlayers, and in 33 of 76 rebuilt layers. Those 33 differed by a median 3% of the mean reaction energy (0.04 eV), and four by over 10%. On the same structures and one k-point, VASP differed from our DFT code by a mean 0.7% in both 173 reaction energies (0.01 eV) and 100 removal energies (0.03 eV).", "lowest_structure_in_r²SCAN+rVV10": "The added atoms lie on the surface, and break none of its back bonds.", "reaction_energies_eV (negative is downhill)": [{"reaction": "OH(surface) + HCl(g) → Cl(surface) + H₂O(g)", "mean_from_the_starting_surface": {"r²SCAN+rVV10": -0.23, "RPBE": -0.24, "rev-vdW-DF2": -0.25, "HSE06": -0.24}, "methods_on_its_sign": "they agree", "mean_from_1_to_2_in_the_cell": {"r²SCAN+rVV10": -0.23, "RPBE": -0.23, "rev-vdW-DF2": -0.2, "HSE06": -0.25}}, {"reaction": "OH(surface) + 1/2 Cl₂(g) → Cl(surface) + 1/2 O₂(g) + 1/2 H₂(g)", "mean_from_the_starting_surface": {"r²SCAN+rVV10": 1.29, "RPBE": 1.22, "rev-vdW-DF2": 1.32, "HSE06": 1.4}, "methods_on_its_sign": "they agree"}], "taking_off_an_atom": {"about": "The energy to take one atom of the surface into the gas, alone or with ligands from within 5 Å. PET-MAD-S ranked up to 12 unlike atoms that have enough within that reach, mostly with only their own and the nearest others, and DFT relaxed what the easiest of those left behind. That had no further search, so each value is an upper bound on its reaction's energy in this cell. A lone atom was taken from a modified site. Bonds and moves are net changes, since a like atom can drop into the hole. Only these products were tried.", "from_this_surface": [{"leaves_as": "SiCl(g)", "its_unpaired_electrons_in_r²SCAN+rVV10": 1, "energy_eV": {"r²SCAN+rVV10": 6.11, "RPBE": 4.95, "rev-vdW-DF2": 5.52, "HSE06": 5.93}, "methods_on_the_sign": "they agree", "bonds_cut": {"Ge–Si": 2, "Si–Si": 1}, "its_ligands": "It had 1 of its 1 ligand already. For this product no atom was tried with its neighbours' ligands, which could cost less.", "atoms_tried": 2, "largest_move_of_the_rest_Å": 1.26}], "from_the_starting_surface": [{"leaves_as": "Si(g)", "its_unpaired_electrons_in_r²SCAN+rVV10": 2, "energy_eV": {"r²SCAN+rVV10": 6.33, "RPBE": 5.66, "rev-vdW-DF2": 5.86, "HSE06": 6.26}, "methods_on_the_sign": "they agree", "bonds_cut": {"Si–Si": 2, "Ge–Si": 1, "Si–O": 1}, "net_bonds_gained_by_the_rest": {"Si–O": 2}, "atoms_tried": 6, "largest_move_of_the_rest_Å": 2.49}, {"leaves_as": "GeH(g)", "its_unpaired_electrons_in_r²SCAN+rVV10": 1, "energy_eV": {"r²SCAN+rVV10": 5.8, "RPBE": 4.65, "rev-vdW-DF2": 5.09, "HSE06": 5.7}, "methods_on_the_sign": "they agree", "bonds_cut": {"Ge–Ge": 2, "Ge–Si": 1}, "its_ligands": "It had 1 of its 1 ligand already. For this product no atom was tried with its neighbours' ligands, which could cost less.", "atoms_tried": 4, "largest_move_of_the_rest_Å": 1.98, "doubts": ["Some of these results are doubtful; see the notes after them."], "notes_on_the_results": {"doubts": ["It has little or no gap in r²SCAN+rVV10, and the mesh was chosen for a slab with one.", "In HSE06 the program warned of: unconfirmed state."]}}]}, "the_modified_layer": {"about": "All in r²SCAN+rVV10, as means over each group. For the surface's own atoms, two numbers are the values before and after the modification. Bonds are judged by distance. A back bond joins two of the starting surface's atoms, other than H and terminal groups, and counts as broken once it's 25% longer or another atom has gone into it. ICOHP (more negative for a stronger covalent bond, and not a bond energy) and the bond order ICOBI come from our DFT code's own, still provisional projection, and compare only between bonds of the same elements. Bader's charges are left out where their basins are in doubt. Löwdin's depend on the projection, and show only trends.", "added_atoms": [{"atoms": "2 Cl, bonded to 1 Si", "height_over_those_Å": 1.94, "Bader_charge_e": -0.79, "Löwdin_charge_e": -0.24, "Cl–Si": {"length_Å": 2.085, "ICOHP_eV": -6.87, "ICOBI": 0.87}}], "lowest_and_highest_added_atom_over_the_starting_top_Å": [-0.25, -0.2], "mean_distance_to_the_nearest_like_added_atom_Å": {"Cl": 7.78}, "the_surface's_atoms": [{"atoms": "2 Si, bonded to 1 Cl of the added atoms", "rise_Å": -0.05, "Bader_charge_e": [1.03, 0.76], "change_of_Löwdin_charge_e": -0.26, "back_bonds_an_atom": {"before": 3.0, "kept": 3.0}, "kept_back_bonds": {"to": "Ge, Si", "length_Å": [2.401, 2.396], "ICOHP_eV": [-5.36, -5.3], "ICOBI": [0.873, 0.889]}}], "broken_back_bonds_in_the_cell": 0}, "levels_eV": {"about": "The edges are the highest filled and lowest empty levels on the mesh, from the vacuum over the top face. The whole slab's are often states of its untreated back, so the upper half's take only levels with a third or more of their weight above about the starting slab's middle, and can jump by 1 eV or more as a level crosses that share. They are a thin slab's, which may be surface states, and aren't the bulk's ionisation energy or electron affinity.", "edges": {"r²SCAN+rVV10": {"before": {"whole_slab": [-4.7, -3.37], "upper_half": [-4.7, -3.37]}, "after": {"whole_slab": [-5.11, -3.75], "upper_half": [-5.11, -3.75]}}, "HSE06": {"before": {"whole_slab": [-4.96, -3.23], "upper_half": [-4.96, -3.23]}, "after": {"whole_slab": [-5.36, -3.62], "upper_half": [-5.36, -3.62]}}}, "rise_of_the_vacuum_level_over_the_held_atoms'_potential": {"r²SCAN+rVV10": 0.41, "RPBE": 0.4, "rev-vdW-DF2": 0.39, "HSE06": 0.41}}, "other_structures": {"others_that_r²SCAN+rVV10_relaxed_to_within_0.01_to_0.2_eV_a_cell": 5, "some_with_other_sites_or_bonds (which needn't be the next lowest)": [{"r²SCAN+rVV10_energy_above_this_one_eV_a_cell": 0.02, "added_atoms": "1 Cl bonded to 1 Ge; 1 Cl bonded to 1 Si. Broken bonds of the surface's own: 0."}, {"r²SCAN+rVV10_energy_above_this_one_eV_a_cell": 0.6, "added_atoms": "1 Cl bonded to 1 Ge and 1 Si; 1 Cl bonded to 1 Si. Broken bonds of the surface's own: 1."}]}, "structure": {"about": "Relaxed in r²SCAN+rVV10, in Cartesian Å, and without its 56 deepest atoms.", "cell": [[11.067, 0.0, 0.0], [0.0, 11.067, 0.0], [0.0, 0.0, 31.0]], "added": ["Cl 5.57 5.66 13.01", "Cl 11.06 0.10 12.97"], "others": ["H 0.11 6.11 13.32", "H 5.72 0.48 13.27", "O 10.86 5.48 12.66", "O 5.35 10.93 12.63", "H 8.15 3.01 12.61", "H 2.82 2.53 12.58", "H 2.63 8.57 12.58", "H 8.37 8.17 12.55", "Ge 7.78 3.32 11.16", "Ge 3.26 2.18 11.15", "Si 10.52 6.04 11.15", "Ge 8.80 7.79 11.13", "Si 4.99 0.44 11.13", "Ge 2.27 8.88 11.12", "Si 6.06 5.07 11.08", "Si 0.51 10.59 11.03", "Ge 6.82 1.43 9.94", "Ge 4.21 4.08 9.94", "Ge 1.29 6.98 9.93", "Si 9.76 9.61 9.90", "Ge 9.64 4.24 9.85", "Si 6.99 6.86 9.84", "Si 4.08 9.77 9.84", "Si 1.46 1.31 9.82"]}, "run_times": ["r²SCAN+rVV10 relaxation of the starting surface in our DFT code, with other functionals' single points (84 atoms): 1,372 s on 16 vCPUs (AMD EPYC 9755).", "r²SCAN+rVV10 relaxations of a gas in our DFT code, with other functionals' single points, 8 runs (1 to 3 atoms): 29 to 800 s each on 8 vCPUs (AMD EPYC).", "r²SCAN+rVV10 relaxations with the treatment undone, in our DFT code (84 atoms): 403 s on 16 vCPUs (AMD EPYC).", "r²SCAN+rVV10 relaxations of the surfaces that products leave behind, in our DFT code, with other functionals' single points (82 atoms): 19,327 s on 32 vCPUs (Intel Xeon).", "HSE06 single points in our DFT code, from r²SCAN+rVV10's states (82 atoms): 141 s on one H100.", "basin hopping on the learned potentials PET-MAD-XS and PET-MAD-S (1.6), 2 runs (82 atoms): 973 to 1,122 s each on 16 vCPUs (AMD EPYC).", "r²SCAN+rVV10 relaxations of a coverage's candidates in our DFT code, with other functionals' single points (82 atoms): 7,376 s on 16 vCPUs (Intel Xeon).", "relaxations with a learned potential, and not DFT (82 atoms): 1 s on one shared H100.", "r²SCAN+rVV10 relaxations of the surfaces that products leave behind, in our DFT code, with other functionals' single points (80 atoms): 2,677 s on 16 vCPUs (AMD EPYC).", "HSE06 single points in our DFT code, from r²SCAN+rVV10's states (82 atoms): 2,249 s on 32 vCPUs (Intel Xeon)."]}